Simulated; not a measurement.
{"formula": "CaSbS3", "space_group": "Pnma", "property": "electric field gradients and quadrupole couplings", "method": {"name": "r²SCAN", "program": "dft", "known_error": "In our tests on 74 crystals, 83 quadrupole couplings of various elements lay typically 10% from the measured ones, and within 25% four times in five, though small ones can be far off."}, "notes": ["The gradients are for atoms at rest. Vzz is the tensor's principal value of largest size. A coupling is the size of eQVzz/h, for the isotope's tabulated quadrupole moment Q (Stone, IAEA, INDC(NDS)-0833, 2021). A site's number counts its element's sites in the structure's order.", "Spin–orbit coupling is left out, which can move the gradients at and beside Sb. In our tests it moved some heavy elements' by next to nothing, and Bi's in Bi₂Se₃ by over half."], "caution": "Some of these results are doubtful; see the notes after them.", "structure": {"cell": {"a": 7.763, "b": 3.983, "c": 14.211}, "sites": [["Ca", "4c", 0.0858, 0.25, 0.1803], ["Sb", "4c", 0.3311, 0.25, 0.935], ["S", "4c", 0.19, 0.25, 0.779], ["S", "4c", 0.3618, 0.25, 0.4971], ["S", "4c", 0.4608, 0.25, 0.117]], "relaxed_in": "r²SCAN", "starting_structure": "a calculated one from the Alexandria database"}, "values": {"sites": {"Ca": {"Vzz_1e21_V_per_m2": -1.2, "asymmetry": 0.09, "isotope": "43Ca", "quadrupole_coupling_size_MHz": 1.18, "highest_NQR_line_MHz": 0.253}, "Sb": {"Vzz_1e21_V_per_m2": -5.94, "asymmetry": 0.03, "Vzz_axis": "towards a neighbouring S", "isotope": "121Sb", "quadrupole_coupling_size_MHz": 78.0, "highest_NQR_line_MHz": 23.4}, "S1": {"Vzz_1e21_V_per_m2": 12.3, "asymmetry": 0.24, "isotope": "33S", "quadrupole_coupling_size_MHz": 20.7, "highest_NQR_line_MHz": 10.4}, "S2": {"Vzz_1e21_V_per_m2": -11.3, "asymmetry": 0.78, "isotope": "33S", "quadrupole_coupling_size_MHz": 19.0, "highest_NQR_line_MHz": 10.4}, "S3": {"Vzz_1e21_V_per_m2": -7.17, "asymmetry": 0.6, "isotope": "33S", "quadrupole_coupling_size_MHz": 12.0, "highest_NQR_line_MHz": 6.37}}}, "ground_state": {"method": "r²SCAN", "program": "dft", "energy_above_hull_meV_per_atom": 104, "magnetic_order": "none"}, "notes_on_the_results": {"notes": ["Among the atoms of Sb, Vzz lies along 2 different directions.", "By Löwdin's projections, Sb's p orbital along the axis of Vzz holds 0.81 electrons, and the two across it 0.79 each on average. These counts move charge from anions to cations, so they compare only between sites with like neighbours, and to about 0.03 electron. In our tests an imbalance of under 0.2 electron followed the gradient poorly.", "At Ca, S1, S2 and S3, a coarser mesh of k-points may change the gradient by up to a quarter, or by 0.04 × 10²¹ V/m² where it is small."]}, "run_times": {"this_property": ["r²SCAN single point with electric field gradients, 2 runs (20 atoms): 22 s (200 k-points) and 23 s (432 k-points) on 16 vCPUs (Intel Xeon).", "r²SCAN single point (20 atoms, 240 k-points): 26 s on 16 vCPUs (Intel Xeon).", "Together these used 19 vCPU-minutes."]}}